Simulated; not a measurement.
{"formula": "C15H17FN2O2", "space_group": "P-1", "property": "relaxed structure and formation energy", "method": {"name": "r²SCAN+rVV10", "program": "dft", "known_error": "On molecular and organic crystals with hydrogen in our tests, none with a Hubbard U, it put 14 formation energies 0.1 eV per atom below their measured enthalpies, and made volumes 5% too small, on average. Its competing phases and elements may have used any of our builds. Put on one zero, their energies agreed within 0.13 meV per atom in nine of ten, but about one magnetic run in fifty ended in another state."}, "notes": ["The hull is built from a list of measured and predicted phases of these elements, in the same method. Most of those were relaxed by a learned potential and then loosely by DFT, which in a few left the potential's cell as it was.", "The formation energy leaves out zero-point energy, which matters with so much hydrogen.", "The cohesive energy is relative to free atoms, and not to free molecules.", "An organic compound can lie far above the hull and still keep, since its bonds change only over high barriers.", "The groups are judged by their atoms' distances, and leave out bonds to metals.", "A label such as C1 counts that element's sites, in the structure's order.", "The formation energy is relative to graphite, H₂ molecules, O₂ molecules, N₂ molecules and F₂ molecules.", "Our list of phases has no other structure of this formula, so none was compared.", "In a crystal of molecules, the gap in r²SCAN+rVV10 was typically 35 to 45% narrower than by G₀W₀ in our tests."], "structure": {"cell": {"a": 9.324, "b": 9.333, "c": 9.453, "alpha": 112.16, "beta": 92.31, "gamma": 117.78}, "sites": [["C", "2i", 0.0132, 0.1465, 0.4316], ["C", "2i", 0.0093, 0.7965, 0.9791], ["C", "2i", 0.0413, 0.6946, 0.3262], ["C", "2i", 0.0706, 0.2757, 0.5929], ["C", "2i", 0.1576, 0.9482, 0.6462], ["C", "2i", 0.172, 0.3383, 0.1121], ["C", "2i", 0.1583, 0.1436, 0.3878], ["C", "2i", 0.1666, 0.0316, 0.2369], ["C", "2i", 0.209, 0.7875, 0.4033], ["C", "2i", 0.2658, 0.9132, 0.5633], ["C", "2i", 0.2944, 0.2665, 0.5214], ["C", "2i", 0.3118, 0.7022, 0.7676], ["C", "2i", 0.3717, 0.6261, 0.8521], ["C", "2i", 0.4754, 0.7513, 0.0188], ["C", "2i", 0.4709, 0.3127, 0.5501], ["H", "2i", 0.0744, 0.7299, 0.9938], ["H", "2i", 0.0765, 0.8812, 0.922], ["H", "2i", 0.1777, 0.4236, 0.2318], ["H", "2i", 0.2039, 0.05, 0.768], ["H", "2i", 0.2389, 0.2711, 0.1216], ["H", "2i", 0.2362, 0.4237, 0.055], ["H", "2i", 0.2253, 0.7374, 0.8239], ["H", "2i", 0.25, 0.6117, 0.6425], ["H", "2i", 0.2942, 0.7638, 0.337], ["H", "2i", 0.3984, 0.9861, 0.6223], ["H", "2i", 0.402, 0.7984, 0.0892], ["H", "2i", 0.4205, 0.8279, 0.7809], ["H", "2i", 0.4167, 0.1286, 0.9789], ["H", "2i", 0.4435, 0.5549, 0.445], ["H", "2i", 0.4832, 0.2109, 0.4561], ["H", "2i", 0.5179, 0.6858, 0.0693], ["H", "2i", 0.51, 0.3222, 0.6653], ["O", "2i", 0.0129, 0.9124, 0.1341], ["O", "2i", 0.2939, 0.0395, 0.2012], ["N", "2i", 0.2412, 0.3476, 0.6415], ["N", "2i", 0.3451, 0.4645, 0.7966], ["F", "2i", 0.0125, 0.4226, 0.8295]], "relaxed_in": "r²SCAN+rVV10", "before_relaxation": {"source": "a measured one from the Crystallography Open Database", "space_group": "P-1", "cell": {"a": 9.521, "b": 9.678, "c": 9.886, "alpha": 114.2, "beta": 92.57, "gamma": 116.74}, "sites": [["C", "2i", 0.014, 0.147, 0.4353], ["C", "2i", 0.0198, 0.808, 0.9921], ["C", "2i", 0.0462, 0.7008, 0.3321], ["C", "2i", 0.0655, 0.2715, 0.593], ["C", "2i", 0.1524, 0.9461, 0.6456], ["C", "2i", 0.155, 0.3187, 0.0999], ["C", "2i", 0.1584, 0.1477, 0.3964], ["C", "2i", 0.1708, 0.0396, 0.2481], ["C", "2i", 0.2074, 0.7913, 0.4114], ["C", "2i", 0.2593, 0.9126, 0.5685], ["C", "2i", 0.2881, 0.2686, 0.5286], ["C", "2i", 0.3122, 0.6932, 0.7694], ["C", "2i", 0.363, 0.6196, 0.8539], ["C", "2i", 0.4632, 0.7431, 0.0184], ["C", "2i", 0.4641, 0.3205, 0.5596], ["H", "2i", 0.0723, 0.7447, 0.9999], ["H", "2i", 0.0777, 0.8763, 0.9427], ["H", "2i", 0.161, 0.3937, 0.2032], ["H", "2i", 0.1896, 0.0292, 0.7498], ["H", "2i", 0.2069, 0.2546, 0.1032], ["H", "2i", 0.2099, 0.3896, 0.0528], ["H", "2i", 0.2357, 0.7244, 0.8122], ["H", "2i", 0.2613, 0.6063, 0.6622], ["H", "2i", 0.2824, 0.7724, 0.3612], ["H", "2i", 0.3691, 0.9723, 0.6223], ["H", "2i", 0.399, 0.7813, 0.0787], ["H", "2i", 0.4068, 0.7964, 0.7791], ["H", "2i", 0.4418, 0.1562, 0.9751], ["H", "2i", 0.4705, 0.5648, 0.4316], ["H", "2i", 0.4779, 0.2359, 0.4761], ["H", "2i", 0.4971, 0.6837, 0.0576], ["H", "2i", 0.4981, 0.3237, 0.6543], ["O", "2i", 0.0236, 0.9233, 0.144], ["O", "2i", 0.2957, 0.0495, 0.2183], ["N", "2i", 0.2333, 0.346, 0.6452], ["N", "2i", 0.3321, 0.4608, 0.8006], ["F", "2i", 0.0044, 0.4153, 0.8212]]}}, "values": {"formation_energy_eV_per_atom": -0.203, "energy_above_hull_meV_per_atom": 220, "cohesive_energy_eV_per_atom": 4.84, "band_gap_eV": 3.29, "gap_is_direct": false, "least_direct_gap_eV": 3.32, "density_g_per_cm3": 1.41, "volume_Å3_per_atom": 8.79, "magnetic_order": "none", "covalent_groups_of_non_metals_per_formula_unit": {"C15H17FN2O2": 1}, "dimensions_of_bonding": 0, "is_polar": false, "nearest_neighbours_Å": {"C–H": 1.08, "C–O": 1.22, "C–N": 1.29, "C–F": 1.35, "C–C": 1.38}, "neighbours": {"C1 and C7": "3 C at 1.39 to 1.45 Å", "C2": "2 H at 1.09 Å (109° apart), 1 O at 1.44 Å and 1 C at 1.51 Å (O–C–C 108°)", "C3": "1 F at 1.35 Å and 2 C at 1.38 and 1.39 Å", "C4, C11 and C13": "1 N at 1.29 to 1.38 Å and 2 C at 1.39 to 1.49 Å", "C5, C9 and C10": "1 H at 1.08 Å and 2 C at 1.38 to 1.40 Å (C–C–C 119 to 122°)", "C6, C12, C14 and C15": "3 H at 1.09 to 1.10 Å and 1 C at 1.48 to 1.51 Å", "C8": "2 O at 1.22 and 1.35 Å and 1 C at 1.45 Å", "H1, H2, H3, H4, H5, H6, H7, H8, H9, H10, H11, H12, H13, H14, H15, H16 and H17": "1 C at 1.08 to 1.10 Å", "O1": "2 C at 1.35 and 1.44 Å (116° apart)", "O2": "1 C at 1.22 Å", "N1": "2 C at 1.36 and 1.38 Å and 1 N at 1.40 Å", "N2": "1 C at 1.29 Å and 1 N at 1.40 Å (C–N–N 115°)", "F": "1 C at 1.35 Å"}, "lowest_mixture_of_other_formulas": [{"formula": "C", "share_of_atoms": 0.365}, {"formula": "CH4", "space_group": "I-43m", "share_of_atoms": 0.203, "formation_energy_eV_per_atom": -0.258, "structure_is_from": "the Materials Project"}, {"formula": "NH3·H2O", "space_group": "Pbca", "share_of_atoms": 0.189, "formation_energy_eV_per_atom": -0.675}, {"formula": "NH4F", "space_group": "P-43m", "share_of_atoms": 0.162, "formation_energy_eV_per_atom": -0.962, "structure_is_from": "our own calculations"}, {"formula": "H2O", "space_group": "R-3", "share_of_atoms": 0.081, "formation_energy_eV_per_atom": -1.067, "structure_is_from": "the Materials Project"}], "energy_above_that_mixture_meV_per_atom": 220}, "measured": ["Measured at an unlisted temperature: a = 9.521 Å, b = 9.678 Å, c = 9.886 Å, α = 114.20°, β = 92.57° and γ = 116.74° (Yang et al., Organic Chemistry Frontiers, 2017; COD 1553839). The relaxed volume is 8.7% smaller. In the measured cell, the relaxed fractional coordinates put every atom but H within 0.17 Å of its measured place, and every H within 0.31 Å. A measured place of H is often rough, above all where it was found with X-rays, which hardly see H and put it too near the atom that it is bonded to."], "notes_on_the_results": {"notes": ["DFT reaches this structure both by itself and after a learned potential has taken the relaxation's first steps. No distortion of lower symmetry was looked for, except any that an order of spins or orbitals brings, so the crystal may be unstable against one.", "Its volume ends 9% smaller than in the measured structure from which it began. The calculation leaves out thermal and zero-point expansion.", "The strongest bonds, judged by their lengths, form separate C₁₅H₁₇O₂N₂F groups, and the shortest contact between those is H–H at 2.18 Å. Between atoms other than H it is F–F at 3.07 Å.", "The NH₄F in the mixture lies 11 meV per atom below a measured form, which is in space group P6_3mc (COD 2107259).", "No moments survive from a start with parallel spins.", "The band gap is indirect, from a point near k = (0.2, 0, 0.17) to the zone-boundary point k = (0.5, −0.5, 0). The least direct gap lies at the zone-boundary point k = (0.5, −0.5, 0). Here k is in the reciprocal axes of the conventional cell."]}, "run_times": {"relaxation_and_ground_state": ["The learned potential PET-MAD, first guess at the structure, which DFT may not use (74 atoms): 40 s on 4 vCPUs (Intel Xeon).", "r²SCAN+rVV10 single point, 2 runs (74 atoms, 3×3×3 k-mesh, spin-polarised): 14 to 29 s each on 16 vCPUs.", "r²SCAN+rVV10 relaxation, 4 runs (74 atoms): from 22 s (3×3×3 k-mesh, 2 steps) to 55 s (12 k-points, 16 steps) on 16 vCPUs, summing to 2.8 min.", "r²SCAN+rVV10 single point with band energies, 2 runs (74 atoms, 3×3×3 k-mesh): 19 s (bands at 47 k-points) and 33 s (bands at 96 k-points) on 16 vCPUs (AMD EPYC).", "Together these used 72 vCPU-minutes."]}}